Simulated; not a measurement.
{"formula": "Cu2HgGeS4", "space_group": "I-42m", "property": "point defect", "of": {"defect": "N on S's site"}, "method": {"name": "HSE06 supercell at one k-point, with the atoms held where r²SCAN left them after a search in PBEsol, and corrected for its size", "program": "VASP 6.6.1, with our DFT code for the band gap and the permittivities, our DFT code for the step to the valence-band top, and pydefect 0.10.1 for the correction", "known_error": "Only two deep acceptors' levels were checked, which were 0.06 and 0.13 eV deeper than measured. Any check of this hybrid's levels against measurement, here or in the notes, used r²SCAN's step from the supercell's highest filled level to the valence-band top. None was repeated with the hybrid's own step, which is used here. That step is calculated in our DFT code, and is taken to be the same in VASP."}, "notes": ["Only the nearest neighbours are listed, so longer bonds may be left out.", "The remaining notes are on the crystal's structure and ground state.", "The ground state's two gaps alone don't show whether spin–orbit coupling has inverted the bands.", "r²SCAN puts Cu's and Ag's filled d levels too high, so such a compound's gap is typically 0.6 to 1.1 eV too narrow, and can close."], "caution": "Some of these results are doubtful; see the notes after them.", "structure": {"cell": {"a": 5.507, "c": 10.492}, "sites": [["Cu", "4d", 0, 0.5, 0.25], ["Hg", "2a", 0, 0, 0], ["Ge", "2b", 0, 0, 0.5], ["S", "8i", 0.2251, 0.2251, 0.365]], "relaxed_in": "r²SCAN", "starting_structure": "a measured one from the Crystallography Open Database"}, "values": {"host_band_gap_eV": 1.08, "stable_charges": [0, -1], "transition_levels": [{"charges": "0/-1", "above_valence_band_eV": null, "below_conduction_band_eV": null}]}, "ground_state": {"method": "r²SCAN", "program": "our DFT code", "energy_above_hull_meV_per_atom": 0, "magnetic_order": "none"}, "notes_on_the_results": {"notes": ["Charges from +1 to −1 were calculated, in a supercell of 48 atoms whose images lie 10.2 Å apart. There, at one mean-value k-point, away from Γ, VASP relaxed six defect structures with PBEsol, and then, with r²SCAN, the best at each charge that the defect held. A relaxation stops, often at its first step in the second functional, once it is predicted to gain under 4 meV more in the first or 8 meV in the second, and that gain is counted. One that runs out of steps may have up to 50 meV left. The size correction (after Kumagai and Oba) uses a static permittivity of 12.3 to 15.0 by axis, from our DFT code's perturbation theory with r²SCAN. That functional gives this crystal a direct gap of only 0.31 eV, so the permittivity is a rough one, from a coarse k-mesh that avoids the points of high symmetry.", "VASP then ran HSE06 on two of the defect's structures and on the perfect cell, with the atoms held. Those are the states that were stable in r²SCAN or might become so, and the hybrid hasn't tested any other charge. The valence-band top is the perfect cell's highest level, moved by HSE06's own step from its k-point to the true top, and the gap of 1.1 eV is HSE06's by our DFT code. These values leave out spin–orbit coupling, which narrows the ground state's gap by 0.03 eV. The step from the perfect cell's highest filled level to the valence-band top is 0.22 eV, by two HSE06 runs in our DFT code on r²SCAN's structures: the perfect supercell at its one k-point, and the crystal's own cell on a k-mesh. Having only one k-point shifts that level, usually downwards through the exact exchange, and counting the step from it cancels that error.", "A carrier that is widely spread in r²SCAN isn't shown to be localised in the hybrid. In so small a cell its exchange with itself and the size correction then make its level too deep, so that isn't settled. In our tests such acceptors came out 0.15 to 0.35 eV deeper than measured.", "As the Fermi level rises through the gap, the defect's charge goes from 0 to −1. (0/−1) isn't settled, and came out 0.23 eV above the valence-band top and 0.86 eV below the conduction-band bottom. No positive state was found to be stable in the gap.", "Counting from the valence-band top, the study from r²SCAN's energies, in the same gap, has (0/−1) at 0.06 eV.", "At a charge of −1, it has 1 Ge at 1.84 Å, 2 Cu at 1.98 Å and 1 Hg at 2.22 Å, where S had 1 Ge at 2.25 Å, 2 Cu at 2.30 Å and 1 Hg at 2.57 Å. At a charge of 0, with one unpaired electron and 59% of the atoms' spin on two Cu and one N, it has 1 Ge at 1.84 Å, 2 Cu at 1.97 Å and 1 Hg at 2.23 Å, where S had 1 Ge at 2.25 Å, 2 Cu at 2.30 Å and 1 Hg at 2.57 Å."]}, "run_times": {"this_property": ["Our DFT code, HSE06 single point with band energies (8 atoms, 5×5×5 k-mesh, bands at 2 k-points): 45 s on 16 vCPUs (AMD EPYC).", "Our DFT code, r²SCAN single point with band energies (8 atoms, 147 k-points, bands at 4 k-points): 6 s on 4 vCPUs (AMD EPYC).", "Our DFT code, r²SCAN DFPT permittivity and Born charges with their ground state (8 atoms, 75 k-points): 5.3 min on 4 vCPUs (AMD EPYC).", "Our DFT code, r²SCAN DFPT Γ-point phonons with their ground state (8 atoms, 75 k-points): 6.4 min on 16 vCPUs (AMD EPYC).", "pydefect, finite-size charge corrections, 6 runs: 2 to 3 s each on 4 vCPUs (Intel Xeon), summing to 14 s.", "Our DFT code, HSE06 single point of the perfect supercell for the step to the valence-band top (48 atoms, 1 k-point): 38 s on 16 vCPUs (Intel Xeon).", "Our DFT code, HSE06 single point with band edges for the step to the valence-band top (8 atoms, 125 k-points): 37 s on 16 vCPUs (Intel Xeon).", "Its runs, timed or not, include those on the perfect crystal, and the semilocal search for the defect's structures."]}}